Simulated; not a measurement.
{"formula": "CsHgF3", "space_group": "Pm-3m", "property": "relaxed structure and formation energy", "method": {"name": "r²SCAN", "program": "our DFT code", "known_error": "On oxides and halides in our tests, it missed measured formation enthalpies by 0.07 eV per atom and volumes by 1% on average. Its competing phases and elements may have used any of our builds. Put on one zero, their energies agreed within 0.13 meV per atom in nine of ten, but about one magnetic run in fifty ended in another state."}, "notes": ["A learned potential took the relaxation's first steps, and DFT finished it. No distortion of lower symmetry was looked for, except any that an order of spins or orbitals brings, so the crystal may be unstable against one.", "The values with spin–orbit coupling rest on a further run, with no atom moved. All the others leave it out. In our tests on six compounds, our DFT code and VASP differed by 0.01 eV per atom on average in the coupling's effect on the formation energy.", "The hull is built from a list of measured and predicted phases of these elements, in the same method. Most of those were relaxed by a learned potential and then loosely by DFT, which in a few left the potential's cell as it was.", "The formation energy is relative to bcc Cs, solid Hg and F₂ molecules.", "Our list of phases has no other structure of this formula, so none was compared.", "The gap of a halide in r²SCAN is typically 25 to 35% too narrow, by our tests.", "With spin–orbit coupling a gap in r²SCAN is usually too narrow, so it needn't be nearer the real one than the gap without."], "structure": {"cell": {"a": 4.586}, "sites": [["Cs", "1a", 0, 0, 0], ["Hg", "1b", 0.5, 0.5, 0.5], ["F", "3c", 0, 0.5, 0.5]], "relaxed_in": "r²SCAN", "before_relaxation": {"source": "a measured one from the Crystallography Open Database", "space_group": "Pm-3m", "cell": {"a": 4.57}, "sites": [["Cs", "1a", 0, 0, 0], ["Hg", "1b", 0.5, 0.5, 0.5], ["F", "3c", 0, 0.5, 0.5]]}}, "values": {"formation_energy_eV_per_atom": -2.203, "energy_above_hull_meV_per_atom": 0, "cohesive_energy_eV_per_atom": 2.96, "band_gap_eV": 1.23, "gap_is_direct": false, "least_direct_gap_eV": 3.44, "density_g_per_cm3": 6.72, "volume_Å3_per_atom": 19.29, "magnetic_order": "none", "formation_energy_with_spin_orbit_eV_per_atom": -2.191, "band_gap_with_spin_orbit_eV": 1.11, "least_direct_gap_with_spin_orbit_eV": 3.39, "dimensions_of_bonding": 3, "is_polar": false, "nearest_neighbours_Å": {"Hg–F": 2.29, "Cs–F": 3.24}, "neighbours": {"Cs": "12 F at 3.24 Å [CsF₁₂ cuboctahedron]", "Hg": "6 F at 2.29 Å [HgF₆ octahedron]", "F": "2 Hg at 2.29 Å (180° apart) and 4 Cs at 3.24 Å"}, "shortest_distances_of_other_pairs_Å": {"Cs–Hg": 3.97}, "lowest_mixture_of_other_formulas": [{"formula": "Cs4Hg3F10", "space_group": "I4/mmm", "share_of_atoms": 0.85, "formation_energy_eV_per_atom": -2.289, "structure_is_by_analogy": true}, {"formula": "HgF2", "space_group": "Fm-3m", "share_of_atoms": 0.15, "formation_energy_eV_per_atom": -1.614, "structure_is_from": "the Materials Project"}], "energy_above_that_mixture_meV_per_atom": -15}, "measured": ["Measured at an unlisted temperature: a = 4.570 Å (Hoppe and Homann, Zeitschrift für anorganische und allgemeine Chemie 369, 212, 1969; COD 1527533). The relaxed volume is 1.1% larger.", "Measured: volume 19.09 Å³/atom (diffraction)."], "notes_on_the_results": {"notes": ["Through its 6 F, Hg shares corners with 6 Hg (Hg–F–Hg 180°). That count leaves out Cs.", "The relaxed crystal is itself among the listed phases, one from the Materials Project, and the Materials Project or the COD lists a sample in its space group.", "No moments survive from a start with parallel spins.", "The band gap is indirect, from R to Γ. The least direct gap lies at Γ."]}, "run_times": {"relaxation_and_ground_state": ["Our DFT code, r²SCAN single point, 3 runs (5 atoms): from 5 s (5×5×5 k-mesh, spin-polarised) to 5 s (54 k-points) on 4 vCPUs (AMD EPYC), summing to 15 s.", "Our DFT code, r²SCAN relaxation (5 atoms, 5×5×5 k-mesh, 2 steps): 5 s on 4 vCPUs (AMD EPYC).", "Our DFT code, r²SCAN single point with band energies, 3 runs (5 atoms, 5×5×5 k-mesh): from 5 s (bands at 18 k-points) to 6 s (bands at 52 k-points) on 4 vCPUs (AMD EPYC), summing to 16 s.", "Our DFT code, r²SCAN+SOC single point with band energies (5 atoms, 54 k-points, bands at 8 k-points): 7 s on 4 vCPUs (AMD EPYC).", "Our DFT code, r²SCAN+SOC single point with band energies (5 atoms, 54 k-points, with a search for the band edges over many further k-points): 4 s on 16 vCPUs (AMD EPYC).", "Together these used 3.9 vCPU-minutes."]}}